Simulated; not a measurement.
{"formula": "CuSbS2", "space_group": "Pnma", "property": "point defect", "of": {"defect": "S on Sb's site"}, "method": {"name": "r²SCAN+rVV10 supercell at one k-point, searched from several starting structures in PBEsol, corrected for its size, and set against HSE06's band edges", "program": "VASP 6.6.1, with our DFT code for the band edges and the permittivity, and pydefect 0.10.1 for the correction", "known_error": "This sort of defect wasn't checked systematically, but donors' levels deeper than 0.1 eV were 0.4 eV from measured ones on average, and anion vacancies' 0.6 eV; formation energies were 0.5 eV off for Schottky and Frenkel pairs, nearly all in halides, and a like calculation of neutral oxygen vacancies was 0.8 eV off."}, "notes": ["Charges from +1 to −1 were calculated, in a supercell of 64 atoms whose images lie 9.7 Å apart. There, at one mean-value k-point, away from Γ, VASP relaxed nine defect structures with PBEsol, and then, with r²SCAN+rVV10, the best at each charge that the defect held. A relaxation stops, often at its first step in the second functional, once it is predicted to gain under 4 meV more in the first or 8 meV in the second, and that gain is counted. One that runs out of steps may have up to 50 meV left. The size correction (after Kumagai and Oba) uses a static permittivity of 15 to 38 by axis.", "The remaining notes are on the crystal's structure and ground state.", "r²SCAN+rVV10 puts Cu's and Ag's filled d levels too high, so such a compound's gap is typically 0.6 to 1.1 eV too narrow, and can close."], "caution": "Some of these results are doubtful; see the notes after them.", "structure": {"cell": {"a": 6.045, "b": 3.772, "c": 14.41}, "sites": [["Cu", "4c", 0.2458, 0.25, 0.1736], ["Sb", "4c", 0.2738, 0.25, 0.9364], ["S", "4c", 0.1216, 0.25, 0.3224], ["S", "4c", 0.378, 0.25, 0.5986]], "relaxed_in": "r²SCAN+rVV10", "starting_structure": "a measured one from the Crystallography Open Database"}, "values": {"host_band_gap_eV": 1.62, "stable_charges": [1, 0, -1], "transition_levels": [{"charges": "+1/0", "above_valence_band_eV": null, "below_conduction_band_eV": null}, {"charges": "0/-1", "above_valence_band_eV": null, "below_conduction_band_eV": null}], "formation_energy_with_fermi_level_at_valence_band_top_eV": {"+1": 1.99, "0": null, "-1": 2.99}, "formation_energy_with_fermi_level_in_mid_gap_eV": 2.18, "growth_for_these_energies": {"favours_the_defect": "most", "chemical_potentials_from_elements_at_0_K_eV": {"S": -0.53, "Sb": 0.0}, "in_equilibrium_with": ["solid Sb₂S₃ from the Materials Project", "solid Cu₉Sb₄S₁₂ (structure by analogy)"]}, "unpaired_electrons": {"+1": 0, "0": 1, "-1": 0}}, "ground_state": {"method": "r²SCAN+rVV10", "program": "our DFT code", "energy_above_hull_meV_per_atom": 2, "magnetic_order": "none"}, "notes_on_the_results": {"notes": ["Aligned by the mean electrostatic potential, HSE06's valence-band top lies 0.56 eV below r²SCAN+rVV10's, and its conduction-band bottom 0.08 eV above r²SCAN+rVV10's, whose gap is 0.98 eV with the supercell's settings. These values leave out spin–orbit coupling, which hardly changes the ground state's gap. Unless it is said below, a deep level stays put while those edges move, so its depth changes by that edge's shift.", "At a charge of +1, it has 3 S at 2.07 to 2.30 Å, where Sb had 3 S at 2.44 to 2.58 Å, and lies 0.5 Å off the site. At a charge of 0, with one unpaired electron and 36% of the atoms' spin on two S, it has 2 S at 2.06 to 2.10 Å, where Sb had 3 S at 2.44 to 2.58 Å (of which 1 S is now 2.97 Å away), and lies 0.6 Å off the site. At a charge of −1, it has 2 S at 2.07 to 2.18 Å, where Sb had 3 S at 2.44 to 2.58 Å (of which 1 S is now 3.26 Å away), and lies 0.8 Å off the site.", "These energies put the crystal 2 meV per atom above its competing phases of other formulas, which is within the functional's error, so it is taken as level with them, which narrows the chemical potentials' range or fixes them.", "At a charge of 0 the defect can capture an electron from the conduction-band bottom, which frees 0.93 eV. Its luminescence isn't settled, since its level (0/−1) turns on whether one of its orbitals moves with a band edge, which is in doubt, so these numbers are only for information. The atoms then move, by 6.0 amu^½ Å in mass-weighted distance, and give 0.22 eV to phonons, so the emission peaks at 0.71 eV. Of that relaxation, 0.06 eV is the correction for the cell's size, mostly for the ions' polarisation beyond it. The motion and its forces are only those within the cell. By the forces that set off that motion, the phonons' mean energy is 21 meV, and so the Huang–Rhys factor is 10. That makes the band 0.16 eV wide at half its height in the cold, and 0.26 eV at 300 K. The two states' parabolas cross 0.59 eV up, which is the classical barrier to capture without light. Any error in HSE06's gap passes into these energies.", "These numbers aren't settled, and are only for information. With the Fermi level at the valence-band top, the formation energy came out at 2.31 eV at a charge of 0. Counted from the valence-band top, the runs put the level (+1/0) at 0.31 eV and the level (0/−1) at 0.69 eV.", "The energy at a charge of 0 and the levels beside it aren't settled, since they turn on whether one of its orbitals shifts with a band edge from r²SCAN to HSE06. Only the nearest neighbours are listed, so longer bonds may be left out.", "The remaining notes are on the crystal's structure and ground state.", "Learned potentials relaxed some other structures of this formula and put them higher, and DFT didn't calculate them, so one may still be lower."]}, "run_times": {"this_property": ["Our DFT code, r²SCAN single point, 2 runs (16 atoms): 13 s (30 k-points) and 25 s (120 k-points) on 4 vCPUs (Intel Xeon).", "Our DFT code, r²SCAN single point with band energies (16 atoms, 30 k-points, bands at 56 k-points): 8 s on 16 vCPUs (AMD EPYC).", "Our DFT code, r²SCAN single point with band energies, 5 runs (16 atoms): from 12 s (30 k-points, bands at 15 k-points) to 23 s (30 k-points, bands at 29 k-points) on 4 vCPUs, summing to 89 s.", "Our DFT code, HSE06 single point with band energies (16 atoms, 64 k-points, bands at 4 k-points): 4.4 min on 16 vCPUs (AMD EPYC).", "Our DFT code, r²SCAN DFPT Γ-point phonons, permittivity and Born charges with their ground state (16 atoms, 80 k-points, further k-points of its own for the field's response): 1.9 min on 16 vCPUs (AMD EPYC).", "pydefect, finite-size charge corrections, 10 runs: 2 to 3 s each on 4 vCPUs (AMD EPYC), summing to 26 s.", "Its runs, timed or not, include those on the perfect crystal, and any on an element, but not those behind its hull of competing phases."]}}